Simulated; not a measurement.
{"formula": "Cs2Na2NpTe4", "space_group": "C2/m", "property": "relaxed structure and formation energy", "method": {"name": "r²SCAN+rVV10", "program": "dft", "known_error": "On compounds of Pa to Cm in our tests, with or without rVV10, it missed over 50 measured formation enthalpies by 0.07 to 0.08 eV per atom and 147 volumes by 2.2% on average."}, "notes": ["A learned potential took the relaxation's first steps, and DFT finished it. No distortion of lower symmetry was looked for, except any that an order of spins or orbitals brings, so the crystal may be unstable against one.", "The values with spin–orbit coupling rest on a further run, with no atom moved and the spins started along c. All the others leave it out. With Pa to Cm we haven't tested the coupling's effect on the formation energy against measurement, and it can differ much between functionals and between programs.", "The hull is built from a list of measured and predicted phases of these elements, in the same method. Most of those were relaxed by a learned potential and then loosely by DFT, which in a few left the potential's cell as it was.", "In our tests the cohesive energies of Th to Cm missed by up to 1 eV per atom.", "A label such as Te1 counts that element's sites, in the structure's order.", "The formation energy is relative to bcc Cs, bcc Na, α-Np and trigonal Te.", "Our list of phases has no other structure of this formula, so none was compared.", "A partly filled 5f shell has several states in r²SCAN, and a calculation can end in one that is up to 0.1 eV per atom above the lowest, with another gap and another ranking of the magnetic orders.", "The moments on neptunium are the spins alone, without the orbital moment, which opposes the spin and is usually as large or larger. The real moments on neptunium, and their order, may be quite different, or they may vanish.", "Neptunium has no stable isotope, so this crystal is radioactive.", "Its gap is called direct or indirect in the zone of the magnetic cell, which is twice as large as the crystal's primitive cell and folds its bands.", "With moments on an open 5f shell, the gap in r²SCAN+rVV10 was typically one to two thirds of HSE06's in our tests, both without spin–orbit coupling, which may narrow them.", "With spin–orbit coupling a gap in r²SCAN+rVV10 is usually too narrow, so it needn't be nearer the real one than the gap without.", "r²SCAN+rVV10 can choose the wrong magnetic order, or give one to a crystal that really has none."], "values": {"formation_energy_eV_per_atom": -1.205, "energy_above_hull_meV_per_atom": 49, "cohesive_energy_eV_per_atom": 3.29, "band_gap_eV": 0.88, "gap_is_direct": false, "least_direct_gap_eV": 0.93, "density_g_per_cm3": 5.11, "volume_Å3_per_atom": 38.23, "magnetic_order": "antiferromagnetic", "kind_of_order_is_decided_in_this_method": true, "net_moment_μB_per_formula_unit": 0.0, "formation_energy_with_spin_orbit_eV_per_atom": -1.197, "band_gap_with_spin_orbit_eV": 0.77, "dimensions_of_bonding": 3, "is_polar": false, "nearest_neighbours_Å": {"Na–Te": 2.97, "Np–Te": 3.09, "Cs–Te": 3.8}, "neighbours": {"Cs": "7 Te at 3.80 to 4.08 Å", "Na": "4 Te (3 at 2.97 and 1 at 3.11 Å) [NaTe₄ tetrahedron, angles 100 to 120°]", "Np": "6 Te (2 at 3.09 and 4 at 3.14 Å) [NpTe₆ octahedron, angles 82 to 98°]", "Te1": "3 Na (2 at 2.97 and 1 at 3.11 Å), 1 Np at 3.09 Å and 3 Cs (1 at 3.80 and 2 at 3.96 Å)", "Te2": "1 Na at 2.97 Å, 2 Np at 3.14 Å and 4 Cs (2 at 3.94 and 2 at 4.08 Å)"}, "shortest_distances_of_other_pairs_Å": {"Na–Na": 3.32}, "lowest_mixture_of_other_formulas": [{"formula": "NaNpTe2", "space_group": "R-3m", "share_of_atoms": 0.444, "formation_energy_eV_per_atom": -1.338, "structure_is_from": "Alexandria"}, {"formula": "CsNaTe", "space_group": "P4/nmm", "share_of_atoms": 0.333, "formation_energy_eV_per_atom": -1.241, "structure_is_from": "the Materials Project"}, {"formula": "Cs2Te2", "space_group": "Pbam", "share_of_atoms": 0.222, "formation_energy_eV_per_atom": -1.103, "structure_is_from": "the Materials Project"}], "energy_above_that_mixture_meV_per_atom": 49}, "structure": {"cell": {"a": 17.52, "b": 4.739, "c": 8.828, "beta": 110.13}, "sites": [["Cs", "4i", 0.1345, 0, 0.5669], ["Na", "4i", 0.3196, 0, 0.0248], ["Np", "2a", 0, 0, 0], ["Te", "4i", 0.1852, 0, 0.1812], ["Te", "4i", 0.494, 0, 0.2298]], "relaxed_in": "r²SCAN+rVV10", "before_relaxation": {"source": "a calculated one from the Alexandria database", "space_group": "C2/m", "cell": {"a": 17.656, "b": 4.81, "c": 8.991, "beta": 109.78}, "sites": [["Cs", "4i", 0.1354, 0, 0.5649], ["Na", "4i", 0.3212, 0, 0.0238], ["Np", "2a", 0, 0, 0], ["Te", "4i", 0.1848, 0, 0.1801], ["Te", "4i", 0.4967, 0, 0.2247]]}}, "notes_on_the_results": {"notes": ["Through its 4 Te, Na shares edges with 2 Na and 2 Np, and corners with 2 Na (Na–Te–Na 106°) and 1 Np. Through its 6 Te, Np shares edges with 4 Na and 2 Np, and corners with 2 Na. That count leaves out Cs."]}, "run_times": {"relaxation_and_ground_state": ["The learned potential PET-OMat, first guess at the structure, which DFT may not use (9 atoms): 10 s on 4 vCPUs (Intel Xeon).", "r²SCAN+rVV10 single point, 4 runs (9 atoms, spin-polarised): from 61 s (36 k-points, light settings) to 2.0 min (24 k-points) on 4 vCPUs (Intel Xeon), summing to 5.7 min.", "r²SCAN+rVV10 single point, 6 runs (spin-polarised): from 22 s to 2.7 min (both of those: 18 atoms, 18 k-points, light settings) on 16 vCPUs, summing to 7.7 min.", "r²SCAN+rVV10 relaxation, 3 runs (spin-polarised): from 48 s (9 atoms, 135 k-points, 2 steps) to 3.1 min (18 atoms, 4×4×4 k-mesh, 2 steps) on 16 vCPUs, summing to 6.8 min.", "r²SCAN+rVV10 relaxation (18 atoms, 36 k-points, spin-polarised, 8 steps): 19 min on 32 vCPUs (Intel Xeon).", "r²SCAN+rVV10 relaxation, with its SCF unconverged (18 atoms, 36 k-points, spin-polarised): 2.7 min on 16 vCPUs (AMD EPYC).", "r²SCAN+rVV10 single point with band energies, 4 runs (18 atoms, spin-polarised): from 5.6 min (4×4×4 k-mesh, bands at 139 k-points) to 11 min (4×4×4 k-mesh, bands at 60 k-points) on 16 vCPUs, summing to 34 min.", "r²SCAN+rVV10+SOC single point with band energies, 2 runs (18 atoms, 3×3×3 k-mesh): 13 min (bands at 11 k-points) and 38 min (with a search for the band edges over many further k-points) on 16 vCPUs.", "Together these used 38 vCPU-hours."]}}